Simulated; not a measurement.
{"formula": "CaInBr3", "space_group": "Cmcm", "property": "dielectric response", "method": {"name": "r²SCAN perturbation theory for the field, and r²SCAN+rVV10 finite displacements for the vibrations, at 0 K", "program": "dft", "known_error": "In our tests against measurements, in r²SCAN, electronic permittivities of main-group and closed-shell compounds were typically 4% too high (65 crystals), and static ones under 20 were 4% off (85, mostly measured at room temperature)."}, "notes": ["The indices and the reflectance, at normal incidence, hold well below the gap and above the vibrations, and the polarisability is by Clausius and Mossotti's relation. A single permittivity is a mean over directions, and the single index and the reflectance follow from the mean electronic permittivity. The principal indices are listed lowest first, and the birefringence is their spread.", "Tensors have x along a and y in the plane of a and b, and a Born tensor is that of the atom at its site's listed position, with a row for each direction of the field. An element's sites are numbered in the structure's order.", "The listed frequencies are harmonic, at Γ and transverse, with each degenerate set given once. Stability away from Γ wasn't calculated.", "The remaining notes are on the crystal's structure and ground state.", "The gap of a halide in r²SCAN+rVV10 is typically 25 to 35% too narrow, by our tests."], "values": {"static_permittivity": 18.1, "electronic_permittivity": 4.05, "ionic_permittivity": 14.0, "refractive_index": 2.01, "principal_refractive_indices": [2.002, 2.014, 2.019], "birefringence": 0.017, "reflectance_below_the_gap": 0.113, "electronic_polarisability_Å3_per_formula_unit": 19.1, "static_permittivity_tensor": [[14.9, 0, 0], [0, 10.9, 0], [0, 0, 28.5]], "electronic_permittivity_tensor": [[4.08, 0, 0], [0, 4.01, 0], [0, 0, 4.05]], "born_charges_e": [{"site": "Ca", "mean": 2.45, "tensor": [[2.5, 0, 0], [0, 2.58, -0.45], [0, -0.1, 2.29]]}, {"site": "In", "mean": 2.07, "tensor": [[2.1, 0, 0], [0, 1.95, 0], [0, 0, 2.15]]}, {"site": "Br1", "mean": -1.5, "tensor": [[-1.28, 0, 0], [0, -1.6, 0], [0, 0, -1.63]]}, {"site": "Br2", "mean": -1.51, "tensor": [[-1.66, 0, 0], [0, -1.47, 0.25], [0, 0.28, -1.4]]}], "infrared_active_frequencies_cm-1": [28, 41, 45, 58, 66, 74, 79, 85, 180, 202, 208, 209, 217], "permittivity_that_each_adds": [6.79, 2.16, 0.41, 0.86, 0.74, 0.0, 0.53, 0.97, 0.7, 0.24, 0.38, 0.16, 0.08], "other_optical_frequencies_cm-1": [31, 41, 44, 52, 62, 63, 67, 84, 102, 104, 116, 129, 151, 180], "highest_polar_longitudinal_frequency_cm-1": 248}, "structure": {"cell": {"a": 4.223, "b": 13.864, "c": 10.828}, "sites": [["Ca", "4a", 0, 0, 0], ["In", "4c", 0, 0.2601, 0.25], ["Br", "4c", 0, 0.9328, 0.25], ["Br", "8f", 0, 0.3626, 0.5469]], "relaxed_in": "r²SCAN+rVV10", "starting_structure": "a calculated one from the Materials Project"}, "ground_state": {"method": "r²SCAN+rVV10", "program": "dft", "energy_above_hull_meV_per_atom": 0, "magnetic_order": "none"}, "notes_on_the_results": {"notes": ["Of the 14.0 that the ions add to the mean permittivity, 6.79 comes from the vibration at 28 cm⁻¹ (kinetic energy 59% In and 38% Br) and 2.16 from that at 41 cm⁻¹ (65% In and 27% Br). The polar vibrations' mean frequency, weighted by what each adds and taken over inverse squares, is 36 cm⁻¹.", "The lowest optical vibration's kinetic energy is 59% In and 38% Br, and the highest one's 96% Ca.", "The structure's symmetry forbids piezoelectricity.", "The remaining notes are on the crystal's structure and ground state.", "An estimate puts this formula's other structure higher. It rests on a stored DFT result in the DFT code's r²SCAN, shifted by a fit to the scale of the DFT code's r²SCAN+rVV10. Only the shift depends on a structure that a learned potential relaxed."]}, "run_times": {"this_property": ["r²SCAN+rVV10 finite-difference Γ-point phonons with their ground state (10 atoms, 48 k-points): 37 s on 16 vCPUs (AMD EPYC).", "r²SCAN DFPT permittivity and Born charges with their ground state (10 atoms, 48 k-points, further k-points of its own for the field's response): 11 s on 16 vCPUs (AMD EPYC).", "Together these used 13 vCPU-minutes."]}}